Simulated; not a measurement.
{"formula": "BaRh2", "space_group": "P6_3/mmc", "property": "magnetic ground state among collinear orders", "method": {"name": "r²SCAN", "program": "dft", "known_error": "On metals with no moment on V to Ni or in an f shell in our tests, it told rightly whether a magnet has a net moment or is an antiferromagnet in 4 of 7, gave moments to 7 of 18 that have no magnetic order, and made weak magnets' moments several times too large. Its competing phases and elements may have used any of our builds. Put on one zero, their energies agreed within 0.13 meV per atom in nine of ten, but about one magnetic run in fifty ended in another state."}, "caution": "Some of these results are doubtful; see the notes after them.", "values": {"magnetic_order": "none", "kind_of_order_is_decided_in_this_method": true, "net_moment_μB_per_formula_unit": 0.0}, "structure": {"cell": {"a": 5.58, "c": 9.011}, "sites": [["Ba", "4f", "1/3", "2/3", 0.0653], ["Rh", "2a", 0, 0, 0], ["Rh", "6h", 0.8373, 0.6746, 0.25]], "relaxed_in": "r²SCAN", "starting_structure": "a calculated one from the Alexandria database"}, "ground_state": {"method": "r²SCAN", "program": "dft", "energy_above_hull_meV_per_atom": 61}, "notes_on_the_results": {"notes": ["The crystal lies 61 meV per atom above another structure of this formula, one from our own calculations in space group P4_332.", "Another structure of this formula, one from the Materials Project in space group Fd-3m, lies 19 meV per atom below the crystal.", "No lower state came from starting with parallel or opposed spins."]}}